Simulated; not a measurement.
{"formula": "LaAlO3", "space_group": "Cmcm", "property": "point defect", "of": {"defect": "Al on La's site", "site": ["La", "8e", 0.3292, 0, 0]}, "method": {"name": "HSE06 supercell at one k-point, with the atoms held where r²SCAN left them after a search in PBEsol, and corrected for its size", "program": "VASP 6.6.1, with our DFT code for the band gap and the permittivities, and pydefect 0.10.1 for the correction", "known_error": "This sort of defect wasn't checked systematically, but donors' levels deeper than 0.1 eV were 0.3 eV from measured ones on average, and anion vacancies' 0.5 eV; it binds localised holes less deeply than our study in r²SCAN, by up to 2 eV in the widest gaps."}, "notes": ["An electron that might trap itself beside it wasn't sought. This Al has its usual valence at a charge of 0, so at −2 the last electrons may be trapped on the host's atoms beside it. Only the nearest neighbours are listed, so longer bonds may be left out.", "The remaining notes are on the crystal's structure and ground state.", "The gap in r²SCAN is typically 20 to 30% too narrow, by our tests."], "caution": "Some of these results are doubtful; see the notes after them.", "values": {"host_band_gap_eV": 6.08, "stable_charges": null, "transition_levels": [{"charges": "+3/+1", "above_valence_band_eV": null, "below_conduction_band_eV": null}, {"charges": "+1/0", "above_valence_band_eV": null, "below_conduction_band_eV": null}, {"charges": "0/-1", "above_valence_band_eV": null, "below_conduction_band_eV": null}, {"charges": "-1/-2", "above_valence_band_eV": null, "below_conduction_band_eV": null}]}, "structure": {"cell": {"a": 12.304, "b": 7.095, "c": 10.177}, "sites": [["La", "4a", 0, 0, 0], ["La", "8e", 0.3292, 0, 0], ["Al", "4c", 0, 0.406, 0.25], ["Al", "8g", 0.1289, 0.7944, 0.25], ["O", "4c", 0, 0.9042, 0.25], ["O", "8f", 0, 0.3118, 0.0911], ["O", "8g", 0.1191, 0.5458, 0.25], ["O", "16h", 0.1773, 0.1565, 0.5936]], "relaxed_in": "r²SCAN", "starting_structure": "a calculated one from the Alexandria database"}, "ground_state": {"method": "r²SCAN", "program": "our DFT code", "energy_above_hull_meV_per_atom": 50, "magnetic_order": "none"}, "notes_on_the_results": {"notes": ["Charges from +4 to −2 were calculated, in a supercell of 90 atoms whose images lie 10.2 Å apart. There, at one mean-value k-point, away from Γ, VASP relaxed 27 defect structures with PBEsol, and then, with r²SCAN, the best at each charge that the defect held. A relaxation stops, often at its first step in the second functional, once it is predicted to gain under 4 meV more in the first or 8 meV in the second, and that gain is counted. One that runs out of steps may have up to 50 meV left. The size correction (after Kumagai and Oba) uses a static permittivity of 10.8 to 15.0 by axis. Of two sites it is on the one that is lowest at a charge of 0, by 0.10 eV in PBEsol. Its other charges were started only there, and on another site its levels may differ.", "VASP then ran HSE06 on five of the defect's structures and on the perfect cell, with the atoms held. Those are the states that were stable in r²SCAN or might become so, and the hybrid hasn't tested any other charge. The valence-band top is the perfect cell's highest level, moved by r²SCAN's step from its k-point to the true top, and the gap of 6.1 eV is HSE06's by our DFT code.", "As the Fermi level rises through the gap, the defect's charge seems to go from +3 to +1, then 0, then −1, then −2. (+3/+1) isn't settled: at a charge of +2, a further electron may well be held like the one before it, but this method can't show by how much. Whatever that state's energy, the charges +3 and +1 cross 0.18 eV above the valence-band top and 5.90 eV below the conduction-band bottom. The charge of +1 may not be stable at all, since the state at a charge of +2 may lie lower. (+1/0) isn't settled, and came out 0.67 eV above the valence-band top and 5.41 eV below the conduction-band bottom. (0/−1) isn't settled, and came out 5.15 eV above the valence-band top and 0.93 eV below the conduction-band bottom. (−1/−2) isn't settled, and came out 5.87 eV above the valence-band top and 0.21 eV below the conduction-band bottom.", "Counting from the valence-band top, the study from r²SCAN's energies, in the same gap, has (+1/0) at 1.30 eV; (0/−1) at 5.09 eV; (−1/−2) at 5.98 eV. That study's energy at a charge of +1 isn't plain r²SCAN's, whose self-interaction tends to spread a carrier. The trapped hole's energy is taken from its orbital, as calculated in the same structure without that carrier.", "At a charge of 0, it has 4 O at 1.75 to 1.97 Å, where La had 8 O at 2.37 to 2.66 Å (of which 4 O are now 3.47 to 3.81 Å away), and lies 1.1 Å off the site. At a charge of −1, with one unpaired electron and 55% of the atoms' spin on one Al, it has 3 O at 1.80 to 1.86 Å, where La had 8 O at 2.37 to 2.66 Å (of which 5 O are now 2.87 to 3.78 Å away), and lies 0.8 Å off the site. At a charge of +1, with one unpaired electron and 83% of the atoms' spin on one O, it has 4 O at 1.75 to 1.97 Å, where La had 8 O at 2.37 to 2.66 Å (of which 4 O are now 3.50 to 3.66 Å away), and lies 1.1 Å off the site. At a charge of −2, it has 2 O at 1.88 Å, where La had 8 O at 2.37 to 2.66 Å (of which 6 O are now 2.99 to 3.62 Å away), and lies 0.6 Å off the site. At a charge of +3, with one unpaired electron and 80% of the atoms' spin on two O, it has 5 O at 1.83 to 1.96 Å, where La had 8 O at 2.37 to 2.66 Å (of which 3 O are now 2.76 to 3.36 Å away), and lies 0.9 Å off the site, and one O atom has moved 1.7 Å towards the defect's site, and two O have formed a bond of 1.42 Å.", "At a charge of +3, HSE06 leaves a force of 1.0 eV/Å, net of any in the perfect cell, on an atom, so that state might gain up to some tenths of an eV by relaxing. With self-interaction taken out, the study in r²SCAN traps a hole 1.30 eV from the valence-band top, at a charge of +1. Methods can differ by half an eV or more on such a carrier, even on one structure.", "Much of the conduction-band bottom lies on La, whose 4f levels r²SCAN misplaces, so the defect's levels are less sure than usual. That near the conduction-band bottom, and at so high a charge, (−1/−2) may not lie in the gap at all, given the error of the correction for the cell's size.", "HSE06 often makes so wide a gap too narrow, by a few tenths of an eV or, in the widest, by over 2 eV, so levels may lie further from one edge or both than is given, and one just inside the true gap may be missed.", "The remaining notes are on the crystal's structure and ground state.", "The crystal lies 50 meV per atom above another structure of this formula, a measured one (COD 1521190) in space group R-3c."]}, "run_times": {"this_property": ["Our DFT code, r²SCAN single point (30 atoms, 24 k-points): 14 s on 4 vCPUs (AMD EPYC).", "Our DFT code, HSE06 single point with band energies (30 atoms, 18 k-points, bands at 1 k-point): 3.4 min on 16 vCPUs (AMD EPYC).", "Our DFT code, r²SCAN single point with band energies (30 atoms, 48 k-points, bands at 4 k-points): 19 s on 4 vCPUs (AMD EPYC).", "Our DFT code, r²SCAN DFPT Γ-point phonons, permittivity and Born charges with their ground state (30 atoms, 24 k-points, further k-points of its own for the field's response): 66 s on 16 vCPUs (AMD EPYC).", "pydefect, finite-size charge corrections, 41 runs: 2 to 10 s each on 4 vCPUs, summing to 2.1 min.", "Its runs, timed or not, include those on the perfect crystal, and the semilocal search for the defect's structures."]}}